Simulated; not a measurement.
{"formula": "Sn3WO6", "space_group": "C2/c", "property": "relaxed structure and formation energy", "method": {"name": "r²SCAN+rVV10", "program": "our DFT code", "known_error": "On layered crystals in our tests, it missed measured formation enthalpies by 0.08 eV per atom and volumes by 1.9% on average. Its competing phases and elements may have used any of our builds. Put on one zero, their energies agreed within 0.13 meV per atom in nine of ten, but about one magnetic run in fifty ended in another state."}, "notes": ["A learned potential took the relaxation's first steps, and DFT finished it. No distortion of lower symmetry was looked for, except any that an order of spins or orbitals brings, so the crystal may be unstable against one.", "The values with spin–orbit coupling rest on a further run, with no atom moved. All the others leave it out. In our tests on six compounds, our DFT code and VASP differed by 0.01 eV per atom on average in the coupling's effect on the formation energy.", "The hull is built from a list of measured and predicted phases of these elements, in the same method. Most of those were relaxed by a learned potential and then loosely by DFT, which in a few left the potential's cell as it was.", "In our tests the cohesive energies of 22 transition metals missed by 0.4 eV per atom on average, and a compound carries its elements' errors in proportion.", "A label such as Sn1 counts that element's sites, in the structure's order.", "The formation energy is relative to grey Sn, bcc W and O₂ molecules.", "Our list of phases has no other structure of this formula, so none was compared.", "The gap in r²SCAN+rVV10 is typically 20 to 30% too narrow, by our tests."], "values": {"formation_energy_eV_per_atom": -1.797, "energy_above_hull_meV_per_atom": 35, "cohesive_energy_eV_per_atom": 5.39, "band_gap_eV": 2.09, "gap_is_direct": true, "least_direct_gap_eV": 2.09, "density_g_per_cm3": 6.5, "volume_Å3_per_atom": 16.24, "magnetic_order": "none", "formation_energy_with_spin_orbit_eV_per_atom": -1.783, "band_gap_with_spin_orbit_eV": 2.07, "least_direct_gap_with_spin_orbit_eV": 2.07, "dimensions_of_bonding": 2, "is_polar": false, "nearest_neighbours_Å": {"W–O": 1.75, "Sn–O": 2.11}, "neighbours": {"Sn1": "4 O (2 at 2.16, 1 at 2.26 and 1 at 2.38 Å) [SnO₄, all to one side, with angles of 72 to 144°]", "Sn2": "4 O (2 at 2.11, 1 at 2.25 and 1 at 2.75 Å) [SnO₃ trigonal pyramid; 1 more O at 2.96 Å]", "Sn3": "5 O (3 at 2.11 to 2.26 and 2 at 2.72 to 2.74 Å) [distorted SnO₃ trigonal pyramid; 1 more O at 3.17 Å]", "W": "6 O (5 at 1.75 to 1.99 and 1 at 2.31 Å) [WO₆ octahedron, uneven bonds, angles 76 to 105°]", "O1": "1 W at 1.91 Å and 2 Sn at 2.16 and 2.38 Å", "O2": "2 W at 1.90 and 2.31 Å and 1 Sn at 2.26 Å", "O3": "1 W at 1.99 Å and 2 Sn at 2.11 Å", "O4": "1 W at 1.75 Å and 2 Sn at 2.72 and 2.75 Å", "O5": "1 W at 1.85 Å and 2 Sn at 2.11 and 2.74 Å", "O6": "4 Sn at 2.16 to 2.26 Å"}, "shortest_distances_of_other_pairs_Å": {"W–W": 3.32, "Sn–Sn": 3.33, "Sn–W": 3.41}, "lowest_mixture_of_other_formulas": [{"formula": "SnO2", "space_group": "P4_2/mnm", "share_of_atoms": 0.487, "formation_energy_eV_per_atom": -1.953, "structure_is_from": "the Materials Project"}, {"formula": "Sn5W8O22", "space_group": "P6_3/m", "share_of_atoms": 0.438, "formation_energy_eV_per_atom": -2.01, "structure_is_from": "the Materials Project"}, {"formula": "Sn", "share_of_atoms": 0.075}], "energy_above_that_mixture_meV_per_atom": 35}, "structure": {"cell": {"a": 12.684, "b": 8.04, "c": 13.693, "beta": 111.49}, "sites": [["Sn", "8f", 0.0733, 0.1262, 0.1171], ["Sn", "8f", 0.1624, 0.4364, 0.3721], ["Sn", "8f", 0.1668, 0.1494, 0.8844], ["W", "8f", 0.0792, 0.3689, 0.5913], ["O", "8f", 0.0441, 0.1453, 0.5432], ["O", "8f", 0.0455, 0.4004, 0.0796], ["O", "8f", 0.0634, 0.3568, 0.8799], ["O", "8f", 0.1707, 0.3417, 0.722], ["O", "8f", 0.1869, 0.3926, 0.5307], ["O", "8f", 0.2101, 0.1407, 0.0596]], "relaxed_in": "r²SCAN+rVV10", "before_relaxation": {"source": "a calculated one from the Materials Project", "space_group": "C2/c", "cell": {"a": 13.214, "b": 8.234, "c": 14.188, "beta": 112.77}, "sites": [["Sn", "8f", 0.0798, 0.1246, 0.1143], ["Sn", "8f", 0.159, 0.435, 0.378], ["Sn", "8f", 0.1653, 0.155, 0.8847], ["W", "8f", 0.0758, 0.3686, 0.5889], ["O", "8f", 0.0414, 0.1443, 0.5435], ["O", "8f", 0.0434, 0.3992, 0.0768], ["O", "8f", 0.0625, 0.3573, 0.882], ["O", "8f", 0.1669, 0.3411, 0.72], ["O", "8f", 0.1854, 0.3904, 0.5343], ["O", "8f", 0.2134, 0.1378, 0.0583]]}}, "notes_on_the_results": {"notes": ["Through its 4 O, Sn1 shares edges with 1 Sn and 1 W, and corners with 3 Sn (Sn–O–Sn 111 to 118°) and 2 W. Through its 4 O, Sn2 shares a face with 1 Sn, an edge with 1 Sn, and corners with 1 Sn (Sn–O–Sn 111°) and 3 W. Through its 5 O, Sn3 shares a face with 1 Sn, edges with 2 Sn, and corners with 2 Sn (Sn–O–Sn 118°) and 3 W. Through its 6 O, W shares edges with 1 Sn and 1 W, and corners with 8 Sn.", "The strongest bonds, judged by their lengths, form layers, and the shortest contact between those is Sn–O at 2.72 Å.", "The relaxed crystal is itself among the listed phases, one from the Materials Project, and the Materials Project or the COD lists a sample in its space group.", "No moments survive from a start with parallel spins.", "The band gap is direct, at a point near k = (0, 0.17, 0). Here k is in the reciprocal axes of the conventional cell."]}, "run_times": {"relaxation_and_ground_state": ["The learned potential PET-MAD, first guess at the structure, which DFT may not use (40 atoms): 16 s on 4 vCPUs (AMD EPYC).", "Our DFT code, r²SCAN+rVV10 single point, 2 runs (40 atoms, 15 k-points): 22 s and 28 s (spin-polarised) on 4 vCPUs.", "Our DFT code, r²SCAN+rVV10 relaxation (40 atoms, 15 k-points, 10 steps): 5 s on one H100 GPU.", "Our DFT code, r²SCAN+rVV10 relaxation (40 atoms, 60 k-points, 2 steps): 29 s on 16 vCPUs (Intel Xeon).", "Our DFT code, r²SCAN+rVV10 single point with band energies (40 atoms, 18 k-points, bands at 52 k-points): 19 s on 16 vCPUs (AMD EPYC).", "Our DFT code, r²SCAN+rVV10 single point with band energies (40 atoms, 18 k-points, bands at 21 k-points): 3 s on one H100 GPU.", "Our DFT code, r²SCAN+rVV10+SOC single point with band energies (40 atoms, 15 k-points, bands at 13 k-points): 35 s on 16 vCPUs (AMD EPYC).", "Together these used 27 vCPU-minutes and 8 s of an H100."]}}